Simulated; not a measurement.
{"formula": "Ba2PdH4", "space_group": "Pnma", "property": "band gap under pressure", "method": {"name": "r²SCAN, from cells of slightly less and more volume with the shape and atoms relaxed, at 0 K", "program": "dft", "known_error": "In our tests of r²SCAN on nine mostly stiff crystals without moments, the gap's dE/d ln V was on average 1.0 eV from the measured one and its dE/dP 7 meV per GPa, though a soft crystal's error per GPa can be many times that."}, "notes": ["The remaining notes are on the crystal's structure and ground state.", "The gap in r²SCAN is typically 20 to 30% too narrow, by our tests."], "caution": "Some of these results are doubtful; see the notes after them.", "structure": {"cell": {"a": 8.052, "b": 5.775, "c": 10.183}, "sites": [["Ba", "4c", 0.0131, 0.25, 0.1668], ["Ba", "4c", 0.3539, 0.25, 0.9034], ["Pd", "4c", 0.259, 0.25, 0.5804], ["H", "4c", 0.1715, 0.25, 0.4196], ["H", "4c", 0.4764, 0.25, 0.6112], ["H", "8d", 0.1787, 0.5048, 0.6561]], "relaxed_in": "r²SCAN", "starting_structure": "a calculated one from the Materials Project"}, "values": {"gap_slope_with_pressure_meV_per_GPa": 12.3, "gap_slope_with_log_volume_eV": -0.5, "least_direct_gap_slope_with_log_volume_eV": -0.03, "hydrostatic_bulk_modulus_GPa": 40.6}, "ground_state": {"method": "r²SCAN", "program": "dft", "energy_above_hull_meV_per_atom": 0, "band_gap_eV": 1.87, "magnetic_order": "none"}, "notes_on_the_results": {"notes": ["With 2% less and more volume (steps of 0.02 in ln V), and the shape and atoms relaxed, the pressure changes by +0.85 and −0.77 GPa, which is a bulk modulus of 40.6 GPa. Each 1% of volume changes a by 0.38%, b by 0.31% and c by 0.31%.", "The r²SCAN gap changes by +7 meV when squeezed and by −13 meV when stretched, so dE/d ln V is −0.50 eV and dE/dP is 12.3 meV per GPa. The two sides differ, so that slope is rough.", "The least direct gap changes by −2 meV when squeezed and by −3 meV when stretched, so its dE/d ln V is −0.03 eV and its dE/dP is 0.8 meV per GPa. The two sides differ, so that slope is rough.", "A slope of under 1 eV in the volume is within the method's error, so even its sign is unsure."]}, "run_times": {"this_property": ["r²SCAN relaxation in a fixed cell, 6 runs (28 atoms, 90 k-points): from 12 s (1 step) to 24 s (4 steps) on 16 vCPUs (AMD EPYC), summing to 1.9 min.", "r²SCAN single point with band energies, 3 runs (28 atoms, 24 k-points, bands at 56 k-points): 15 to 16 s each on 16 vCPUs (AMD EPYC), summing to 46 s.", "Together these used 42 vCPU-minutes."]}}